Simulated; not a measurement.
{"material": "Cu₂As on AlGaN₂(000-1)", "family": "contacts to nitride semiconductors", "design": {"semiconductor": "AlGaN2", "face": "(000-1)", "contact": "Cu2As"}, "name": "Cu₂As on AlGaN₂(000-1)", "semiconductor": "AlGaN2", "semiconductor_face": "(000-1)", "contact": "Cu2As", "contact_structure": "relaxed from COD 1527863", "contact_space_group": "P4/nmm", "spin": "none, so any magnetic order is left out", "terminating_element": null, "segregated_element": null, "method": "Periodic cells of alternating semiconductor and contact, each with two interfaces and its own orientation of the contact, which takes the strain. The learned potential PET-MAD chose each cell's endings and arrangement. Our DFT code then relaxed all but the semiconductor's middle in r²SCAN (PAW, 480 eV). A barrier joins r²SCAN's Fermi level to the bulk's HSE06 band edges through the electrostatic potential in that middle, with spin–orbit coupling in the valence edge. It is the named face's, and the interface energy is the mean of that face's and the opposite one's. The interface energy is against the bulk semiconductor and the strained contact, whose strain energy is the learned potential's, at the chemical potentials given, which are in the middle of any range that is left free, and against the pure element for any added atoms. That with no reservoir has each cell at the potentials that favour it least, of those that the two crystals allow with the difference between the two mixed elements held as given. A relaxation has settled once its forces are under 0.12 eV/Å and the next step promises under 0.03 eV, or once they are under 0.35 eV/Å and two steps have gained under 0.03 eV.", "check_against_measurements": {"summary": "This method failed its comparison with measurements on such contacts. Against published electron barriers of 13 contacts on GaN and AlN, it was 1.16 eV off (root mean square), though studies of n-type and p-type layers differ by more than that among themselves. Within one study, the difference between two contacts was 1.00 eV off, which is worse than the 0.42 eV of predicting none. AlGaN₂, BN, most compounds and interface energies are unchecked. That comparison came before the search was made to favour stoichiometric faces, and a rerun of most of its cases was still worse than predicting none. The calculated gaps of GaN and AlN are 3.15 and 5.61 eV, against a measured 3.43 (Liu et al., MRS Proceedings) and 6.02 (Physical Review B 82, 075208, 2010). So these values are this method's, and aren't known to be a real contact's.", "properties": {}}, "notes": ["with one cell, the barrier is that of the arrangement found, and another search could give a different one", "across this face the ordered alloy is a stack of pure planes, and each face is tried with only three of its four endings, so which parent compound's layer the contact meets, and a surplus of up to a plane, needn't be a preference", "on this polar face the barrier is rough, as the potential's slope in the semiconductor's middle is followed in a straight line to the face", "arsenic's chemical potential is against its layers as r²SCAN relaxed them, which lie much further apart than in grey arsenic", "every interface is clean and at 0 K; the search lets the outer 3 to 4 Å of each crystal mix, which for a reactive metal can take up most or all of the contact, as that may be only 11 Å thick", "the search is short and can miss the lowest arrangement, and the barriers have no image lowering or band bending", "the k-mesh is shifted to leave out the zone's centre, so states at a band's very edge aren't sampled; a negative barrier means that the Fermi level lies in the band, and its size is rough", "VASP supplied the band edges' small steps from the k-mesh to the true extrema, and the spin–orbit shift", "the two mixed elements' chemical potentials differ as the energies of formation of AlN and GaN do, or as nearly as the contact allows", "in choosing the cells, any more or less N than a stoichiometric face has was priced at whichever end of the semiconductor's range of chemical potentials favours it least", "AlGaN₂ is an ordered crystal, which stands for the alloy with equal parts", "the search could add or remove outer atoms, so the element that meets the contact needn't be the one that usually ends this face"], "electron_barrier_eV": 3.56, "hole_barrier_eV": 0.62, "hse06_band_gap_eV": 4.18, "interface_energy_J_per_m2": 1.63, "interface_energy_with_no_reservoir_J_per_m2": 1.63, "values_are": "means over the cells", "cells_without_a_result": 0, "barrier_standard_error_eV": 0.27, "barrier_standard_error_is": "from the 0.27 eV by which such a contact's cells usually scatter", "chemical_potentials_against_the_elements_eV": {"Al": -2.6, "Ga": -0.65, "N": -0.65, "Cu": 0.01, "As": 0.01}, "cells": [{"contact_face": "(001)", "contact_strains_percent": [1.9, -1.9], "area_angstrom2": 42.8, "formula": "Al25As15Cu30Ga20N45", "electron_barrier_eV": 3.56, "hole_barrier_eV": 0.62, "interface_energy_J_per_m2": 1.63, "rough_electron_barrier_at_the_opposite_face_eV": 0.78, "k_mesh": [6, 4, 1], "largest_force_eV_per_angstrom": 0.092, "relaxation_settled": true, "thickest_mixed_layer_angstrom": 0.0, "contact_atoms": 45, "contact_atoms_over_3.6_angstrom_from_the_semiconductors": 36, "structure_from_the_learned_potential": {"lattice_angstrom": [[4.718, 2.724, 0.0], [-6.291, 5.448, 0.0], [1.187, -1.517, 38.441]], "species": ["Cu", "Cu", "Cu", "Cu", "Cu", "Cu", "As", "Cu", "As", "As", "Al", "Al", "Al", "N", "N", "N", "N", "N", "Al", "Al", "Ga", "Ga", "Ga", "Ga", "Ga", "N", "N", "N", "N", "N", "Al", "Al", "Al", "Al", "Al", "N", "N", "N", "N", "N", "Ga", "Ga", "Ga", "Ga", "Ga", "N", "N", "N", "N", "N", "Al", "Al", "Al", "Al", "Al", "N", "N", "N", "N", "N", "Ga", "Ga", "Ga", "Ga", "Ga", "N", "N", "N", "N", "N", "Al", "Al", "Al", "Al", "Al", "N", "N", "N", "N", "N", "Ga", "Ga", "Ga", "Ga", "Ga", "N", "N", "N", "N", "N", "Al", "Al", "Al", "Al", "Al", "N", "N", "N", "N", "N", "Cu", "Cu", "Cu", "Cu", "Cu", "As", "As", "As", "Cu", "Cu", "Cu", "Cu", "Cu", "Cu", "As", "As", "As", "Cu", "Cu", "Cu", "Cu", "Cu", "Cu", "As", "As", "As", "Cu", "Cu", "Cu", "Cu", "Cu", "Cu", "As", "As", "As"], "cartesian_positions_angstrom": [[2.015, 5.094, -14.459], [-4.034, 4.645, -14.479], [-0.449, 3.653, -14.49], [-1.78, 5.946, -14.473], [-3.05, 8.227, -14.434], [-5.407, 6.867, -14.461], [-2.168, 4.194, -12.658], [0.122, 5.518, -12.862], [-1.191, 7.76, -12.934], [1.396, 3.258, -12.93], [-0.017, 5.433, -10.398], [1.575, 2.758, -10.494], [-1.603, 2.792, -10.458], [-0.006, 3.618, -9.88], [3.178, 3.665, -10.01], [-3.183, 3.608, -9.809], [1.62, 0.914, -10.008], [-1.585, 6.351, -9.884], [-3.101, 5.383, -10.461], [-6.256, 5.429, -10.497], [-0.001, 3.625, -7.896], [3.156, 3.642, -7.956], [-3.156, 3.625, -7.854], [1.588, 0.91, -7.956], [-1.578, 6.355, -7.899], [4.727, 2.738, -7.314], [-3.153, 5.454, -7.276], [-1.571, 2.713, -7.276], [1.591, 2.722, -7.313], [-0.015, 5.437, -7.26], [-3.148, 5.453, -5.366], [-1.568, 2.716, -5.365], [-0.004, 5.445, -5.357], [0.004, 0.006, -5.384], [1.581, 2.722, -5.384], [-4.72, 6.359, -4.824], [-3.144, 3.631, -4.823], [-1.575, 6.362, -4.823], [3.147, 3.626, -4.823], [0.005, 3.626, -4.824], [-4.718, 6.356, -2.846], [-3.145, 3.632, -2.846], [-1.573, 6.356, -2.846], [3.145, 3.632, -2.846], [0.0, 3.632, -2.846], [-3.145, 5.448, -2.178], [-1.573, 2.724, -2.178], [0.0, 5.448, -2.178], [0.0, 0.0, -2.178], [1.573, 2.724, -2.178], [-3.145, 5.448, -0.286], [-1.573, 2.724, -0.286], [0.0, 5.448, -0.286], [0.0, 0.0, -0.286], [1.573, 2.724, -0.286], [-4.718, 6.356, 0.286], [-3.145, 3.632, 0.286], [-1.573, 6.356, 0.286], [3.145, 3.632, 0.286], [0.0, 3.632, 0.286], [-4.718, 6.356, 2.252], [-3.145, 3.632, 2.252], [-1.573, 6.356, 2.252], [3.145, 3.632, 2.252], [0.0, 3.632, 2.252], [-3.145, 5.448, 2.919], [-1.573, 2.724, 2.919], [0.0, 5.448, 2.919], [0.0, 0.0, 2.919], [1.573, 2.724, 2.919], [-3.145, 5.449, 4.82], [-1.57, 2.723, 4.823], [0.002, 5.447, 4.821], [-0.0, 0.002, 4.823], [1.574, 2.724, 4.819], [-4.718, 6.358, 5.385], [-3.144, 3.631, 5.378], [-1.572, 6.357, 5.377], [3.142, 3.63, 5.389], [0.003, 3.63, 5.385], [-3.14, 3.631, 7.347], [-1.572, 6.361, 7.347], [1.571, 0.915, 7.36], [0.007, 3.629, 7.361], [3.135, 3.626, 7.368], [0.0, 5.453, 7.986], [-3.143, 5.447, 7.987], [-1.569, 2.723, 7.996], [-0.001, 0.003, 7.996], [1.566, 2.719, 8.044], [0.003, 5.464, 9.89], [-3.133, 5.443, 9.892], [-1.555, 2.727, 9.904], [0.007, 0.008, 9.907], [1.563, 2.715, 9.986], [-1.577, 6.365, 10.418], [-3.135, 3.625, 10.416], [3.15, 3.635, 10.431], [-0.011, 3.663, 10.46], [-4.706, 6.323, 10.467], [-1.882, 6.659, 12.311], [-0.339, 4.214, 12.3], [-4.482, 5.651, 12.295], [-2.948, 3.29, 12.311], [3.15, 3.634, 12.338], [-0.057, 6.309, 13.855], [2.588, 1.81, 13.897], [-1.144, 2.698, 13.934], [-2.46, 4.99, 14.079], [1.353, 4.061, 14.085], [0.143, 0.471, 14.103], [-1.031, 2.622, 16.33], [2.711, 1.723, 16.303], [-0.008, 6.25, 16.287], [0.279, 0.35, 16.493], [-2.335, 4.899, 16.482], [1.318, 3.988, 16.486], [0.807, 2.179, 18.115], [-1.819, 6.713, 18.16], [-2.885, 3.08, 18.11], [3.159, 3.532, 18.137], [-4.175, 5.354, 18.117], [-0.511, 4.452, 18.142], [-1.036, 2.629, 19.776], [2.626, 1.72, 19.789], [0.022, 6.267, 19.791], [0.313, 0.396, 19.903], [-2.362, 4.865, 19.905], [1.344, 4.001, 19.907], [-1.049, 2.649, 22.181], [2.632, 1.737, 22.207], [-0.058, 6.256, 22.205], [0.239, 0.348, 22.318], [-2.378, 4.912, 22.32], [1.308, 4.001, 22.334]]}, "structure_relaxed_in_r2scan": {"lattice_angstrom": [[4.718, 2.724, 0.0], [-6.291, 5.448, 0.0], [1.185, -1.507, 38.518]], "species": ["Cu", "Cu", "Cu", "Cu", "Cu", "Cu", "As", "Cu", "As", "As", "Al", "Al", "Al", "N", "N", "N", "N", "N", "Al", "Al", "Ga", "Ga", "Ga", "Ga", "Ga", "N", "N", "N", "N", "N", "Al", "Al", "Al", "Al", "Al", "N", "N", "N", "N", "N", "Ga", "Ga", "Ga", "Ga", "Ga", "N", "N", "N", "N", "N", "Al", "Al", "Al", "Al", "Al", "N", "N", "N", "N", "N", "Ga", "Ga", "Ga", "Ga", "Ga", "N", "N", "N", "N", "N", "Al", "Al", "Al", "Al", "Al", "N", "N", "N", "N", "N", "Ga", "Ga", "Ga", "Ga", "Ga", "N", "N", "N", "N", "N", "Al", "Al", "Al", "Al", "Al", "N", "N", "N", "N", "N", "Cu", "Cu", "Cu", "Cu", "Cu", "As", "As", "As", "Cu", "Cu", "Cu", "Cu", "Cu", "Cu", "As", "As", "As", "Cu", "Cu", "Cu", "Cu", "Cu", "Cu", "As", "As", "As", "Cu", "Cu", "Cu", "Cu", "Cu", "Cu", "As", "As", "As"], "cartesian_positions_angstrom": [[2.031, 5.107, -14.475], [-4.004, 4.64, -14.501], [-0.436, 3.671, -14.556], [-1.764, 5.954, -14.551], [-3.029, 8.235, -14.442], [-5.387, 6.872, -14.434], [-2.13, 4.227, -12.638], [0.094, 5.5, -12.896], [-1.167, 7.729, -12.936], [1.403, 3.286, -12.937], [-0.024, 5.436, -10.431], [1.564, 2.761, -10.503], [-1.609, 2.792, -10.471], [-0.013, 3.62, -9.874], [3.171, 3.664, -9.999], [-3.189, 3.608, -9.812], [1.613, 0.915, -9.996], [-1.589, 6.352, -9.871], [-3.104, 5.386, -10.469], [-6.261, 5.423, -10.503], [-0.006, 3.626, -7.908], [3.155, 3.643, -7.969], [-3.161, 3.623, -7.869], [1.587, 0.911, -7.968], [-1.58, 6.354, -7.906], [4.726, 2.74, -7.308], [-3.157, 5.453, -7.27], [-1.574, 2.712, -7.271], [1.59, 2.723, -7.309], [-0.018, 5.437, -7.253], [-3.151, 5.452, -5.368], [-1.572, 2.717, -5.368], [-0.007, 5.444, -5.359], [0.002, 0.007, -5.387], [1.579, 2.722, -5.388], [-4.722, 6.359, -4.823], [-3.146, 3.632, -4.82], [-1.577, 6.363, -4.821], [3.146, 3.628, -4.822], [0.004, 3.625, -4.821], [-4.718, 6.356, -2.846], [-3.145, 3.632, -2.846], [-1.573, 6.356, -2.846], [3.145, 3.632, -2.846], [0.0, 3.632, -2.846], [-3.145, 5.448, -2.178], [-1.573, 2.724, -2.178], [0.0, 5.448, -2.178], [0.0, 0.0, -2.178], [1.573, 2.724, -2.178], [-3.145, 5.448, -0.286], [-1.573, 2.724, -0.286], [0.0, 5.448, -0.286], [0.0, 0.0, -0.286], [1.573, 2.724, -0.286], [-4.718, 6.356, 0.286], [-3.145, 3.632, 0.286], [-1.573, 6.356, 0.286], [3.145, 3.632, 0.286], [0.0, 3.632, 0.286], [-4.718, 6.356, 2.252], [-3.145, 3.632, 2.252], [-1.573, 6.356, 2.252], [3.145, 3.632, 2.252], [0.0, 3.632, 2.252], [-3.145, 5.448, 2.919], [-1.573, 2.724, 2.919], [0.0, 5.448, 2.919], [0.0, 0.0, 2.919], [1.573, 2.724, 2.919], [-3.144, 5.45, 4.82], [-1.569, 2.722, 4.823], [0.003, 5.447, 4.82], [0.001, 0.002, 4.823], [1.575, 2.724, 4.82], [-4.716, 6.359, 5.379], [-3.141, 3.632, 5.372], [-1.57, 6.358, 5.372], [3.144, 3.631, 5.385], [0.005, 3.631, 5.381], [-3.135, 3.632, 7.34], [-1.566, 6.361, 7.34], [1.576, 0.916, 7.354], [0.012, 3.628, 7.356], [3.139, 3.626, 7.364], [0.007, 5.454, 7.98], [-3.137, 5.448, 7.979], [-1.564, 2.724, 7.992], [0.005, 0.003, 7.989], [1.57, 2.718, 8.037], [0.012, 5.465, 9.878], [-3.124, 5.444, 9.877], [-1.55, 2.729, 9.896], [0.014, 0.008, 9.893], [1.566, 2.715, 9.972], [-1.567, 6.363, 10.414], [-3.128, 3.632, 10.42], [3.158, 3.634, 10.429], [-0.002, 3.664, 10.462], [-4.699, 6.322, 10.464], [-1.856, 6.68, 12.299], [-0.385, 4.213, 12.292], [-4.441, 5.636, 12.277], [-2.949, 3.236, 12.303], [3.171, 3.621, 12.326], [-0.04, 6.302, 13.864], [2.599, 1.817, 13.89], [-1.098, 2.653, 13.938], [-2.411, 4.977, 14.037], [1.367, 4.085, 14.059], [0.165, 0.404, 14.089], [-1.088, 2.622, 16.349], [2.689, 1.736, 16.318], [-0.005, 6.258, 16.302], [0.259, 0.357, 16.484], [-2.371, 4.904, 16.46], [1.303, 3.989, 16.47], [0.79, 2.18, 18.124], [-1.831, 6.723, 18.149], [-2.905, 3.077, 18.139], [3.14, 3.544, 18.168], [-4.193, 5.354, 18.148], [-0.537, 4.456, 18.144], [-1.044, 2.646, 19.791], [2.611, 1.719, 19.812], [-0.009, 6.263, 19.811], [0.275, 0.378, 19.95], [-2.374, 4.894, 19.942], [1.285, 3.984, 19.932], [-1.066, 2.638, 22.202], [2.651, 1.713, 22.242], [-0.017, 6.322, 22.238], [0.259, 0.361, 22.387], [-2.384, 4.925, 22.378], [1.333, 4.02, 22.389]]}}], "run_times": ["structure search with the learned potential PET-MAD (135 atoms): 655 s on 16 vCPUs (Intel Xeon).", "r²SCAN relaxation in our DFT code (135 atoms): 220 s on 16 vCPUs (AMD EPYC).", "r²SCAN single point in our DFT code (135 atoms): 676 s on 16 vCPUs (AMD EPYC)."]}